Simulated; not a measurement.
{"formula": "Rb2PdVS4", "space_group": "Fddd", "property": "orbital make-up of the electronic states", "method": {"name": "r²SCAN+rVV10, with Löwdin's projections of the states", "program": "our DFT code", "known_error": "In our tests on 61 crystals, our DFT code and VASP agreed within 0.05 eV on a centre and 1 point on a share nine times in ten, but another choice of orbitals often changes a share by 10 to 60% of itself, and typically moves a centre by 0.1 eV, or by 0.3 for an early metal's d and 0.7 for a metal's p."}, "notes": ["Our DFT code projects the states on free atoms' orbitals, made orthogonal by Löwdin's method, and our own script averages over energy, so counts and shares are approximate.", "A shell's centre is the mean energy of the middle 80% of its filled states, over all its element's atoms, and its marks are the means around their 10% and 90% points. Its count includes its share of the bonds, so a formally empty shell has one too.", "Energies are from the Fermi level, and states are counted down to −12 eV, or −17 for Rb 4p, V 3d and S 3p. A shell may have gaps between its marks, so its centre is a mean and needn't be a level. Weight in a distant band can pull a mark far out, and the centre too.", "Densities of states are of both spins, and are converged to about 5%, except beside narrow peaks and in dips. Those at the Fermi level are averaged over about 0.1 eV, so beside a steep edge they take in its tail.", "The empty d shell of Rb isn't projected on, though those of Ca, Sr and Ba are. So the other atoms' figures take in part of that weight, and can read up to about a fifth higher than they would beside one of those three.", "The rest of the states lies in shells that aren't named, such as most elements' outer s, or in no orbital, as between the atoms. Most metals' empty p shells aren't projected on, so their neighbours' counts and shares take in part of that weight.", "These states are calculated without spin–orbit coupling, which would split Rb 4p."], "caution": "The crystal's structure or ground state is in some doubt; see the notes after the results.", "structure": {"origin_choice": 2, "cell": {"a": 5.606, "b": 13.246, "c": 22.542}, "sites": [["Rb", "16g", 0.125, 0.125, 0.3009], ["Pd", "8a", 0.125, 0.125, 0.125], ["V", "8b", 0.125, 0.125, 0.625], ["S", "32h", 0.0974, 0.2754, 0.8214]], "relaxed_in": "r²SCAN+rVV10", "starting_structure": "a calculated one from the Alexandria database"}, "values": {"filled_shells": {"Rb 4p": {"electrons_per_atom": 6.0, "centre_eV": -11.01, "lower_mark_eV": -11.1, "upper_mark_eV": -10.9}, "Pd 4d": {"electrons_per_atom": 8.9, "centre_eV": -2.97, "lower_mark_eV": -4.7, "upper_mark_eV": -0.6}, "V 3d": {"electrons_per_atom": 3.8, "centre_eV": -2.85, "lower_mark_eV": null, "upper_mark_eV": -1.1}, "S 3p": {"electrons_per_atom": 4.7, "centre_eV": -3.01, "lower_mark_eV": -4.6, "upper_mark_eV": -0.7}}, "states_at_the_fermi_level_per_eV_per_atom": 0.4, "mean_states_per_eV_per_atom_in_ranges_from_the_fermi_level": {"−1.5 to 0 eV": 0.52, "−0.3 to 0 eV": 0.59, "0 to 0.3 eV": 0.28, "0 to 1.5 eV": 0.24}, "shares_at_the_fermi_level_percent": {"S 3p": 57, "Pd 4d": 31, "V 3d": 8, "the rest": 4}, "states_at_the_fermi_level_per_eV_per_atom_of_its_element": {"Pd 4d": 0.99, "V 3d": 0.27, "S 3p": 0.46}}, "ground_state": {"method": "r²SCAN+rVV10", "program": "our DFT code", "energy_above_hull_meV_per_atom": 69, "magnetic_order": "antiferromagnetic"}, "notes_on_the_results": {"notes": ["Part of V 3d lies far down, among the s bands, which pull its lower mark down to −6.3 eV, so that isn't given as a value.", "Within 1.5 eV of the Fermi level the density of states, per eV and atom and averaged over about 0.1 eV, is highest (0.94) at −1.45 eV. It stays above half of that from −1.63 to −1.32 eV, which reaches beyond those 1.5 eV. Unaveraged, it is under 0.002, as in a gap or a very light band, from about +0.48 to +1.18 eV.", "The remaining notes are on the crystal's structure and ground state.", "Only some starts reach its moments, and DFT often gives such a metal moments that the real one lacks, so this one's may not be real.", "In its magnetic order, a distortion strains the crystal by up to 0.5% and shifts atoms by up to 0.04 Å, which is averaged out in the structure that is given."]}, "run_times": {"this_property": ["Our DFT code, r²SCAN+rVV10 single point with density of states (32 atoms, 80 k-points, 420-point k-mesh for the density of states, spin-polarised): 4.7 min on 16 vCPUs (AMD EPYC)."]}}